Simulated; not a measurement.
{"formula": "Ca2BiGaO6", "space_group": "P2_1/c", "property": "point defect", "of": {"defect": "O vacancy", "site": ["O", "4e", 0.2585, 0.6955, 0.0529]}, "method": {"name": "HSE06 supercell at one k-point, with the atoms held where r²SCAN left them after a search in PBEsol, and corrected for its size", "program": "VASP 6.6.1, with our DFT code for the band gap and the permittivities, and pydefect 0.10.1 for the correction", "known_error": "Seven anion vacancies' levels were 0.5 eV from measured ones on average."}, "notes": ["The remaining notes are on the crystal's structure and ground state.", "The gap in r²SCAN is typically 20 to 30% too narrow, by our tests."], "caution": "Some of these results are doubtful; see the notes after them.", "structure": {"cell": {"a": 5.487, "b": 5.65, "c": 9.539, "beta": 124.71}, "sites": [["Ca", "4e", 0.2663, 0.0554, 0.7512], ["Bi", "2a", 0, 0, 0], ["Ga", "2d", 0.5, 0, 0.5], ["O", "4e", 0.1553, 0.0369, 0.2575], ["O", "4e", 0.2585, 0.6955, 0.0529], ["O", "4e", 0.3626, 0.2083, 0.0536]], "relaxed_in": "r²SCAN", "starting_structure": "a calculated one from the Alexandria database"}, "values": {"host_band_gap_eV": 2.75, "stable_charges": [2, 1, 0], "further_charges_may_be_stable": true, "transition_levels": [{"charges": "+2/+1", "above_valence_band_eV": 1.87, "below_conduction_band_eV": 0.88}, {"charges": "+1/0", "above_valence_band_eV": 1.87, "below_conduction_band_eV": 0.87}]}, "ground_state": {"method": "r²SCAN", "program": "our DFT code", "energy_above_hull_meV_per_atom": 8, "magnetic_order": "none"}, "notes_on_the_results": {"notes": ["Charges from +2 to 0 were calculated, in a supercell of 80 atoms whose images lie 11.0 Å apart. There, at one mean-value k-point, away from Γ, VASP relaxed eight defect structures with PBEsol, and then, with r²SCAN, the best at each charge that the defect held. A relaxation stops, often at its first step in the second functional, once it is predicted to gain under 4 meV more in the first or 8 meV in the second, and that gain is counted. One that runs out of steps may have up to 50 meV left. The size correction (after Kumagai and Oba) uses a static permittivity of 17 to 24 by axis. Of three sites it is on the one that is lowest at a charge of +2, by 0.05 and 0.08 eV in PBEsol. Its other charges were started only there, and on another site its levels may differ.", "VASP then ran HSE06 on three of the defect's structures and on the perfect cell, with the atoms held. Those are the states that were stable in r²SCAN or might become so, and the hybrid hasn't tested any other charge. The valence-band top is the perfect cell's highest level, moved by r²SCAN's step from its k-point to the true top, and the gap of 2.7 eV is HSE06's by our DFT code. These values leave out spin–orbit coupling, which widens the ground state's gap by 0.02 eV.", "As the Fermi level rises through the gap, the defect's charge goes from +2 to +1, then 0. (+2/+1) lies 1.87 eV above the valence-band top and 0.88 eV below the conduction-band bottom. (+1/0) lies 1.87 eV above the valence-band top and 0.87 eV below the conduction-band bottom. No negative state was found to be stable in the gap.", "Counting from the valence-band top, the study from r²SCAN's energies, in the same gap, has (+2/+1) at 1.85 eV; (+1/0) at 1.98 eV.", "At a charge of +2, its nearest Ga (at first 2.00 Å away) moves about 0.25 Å outwards, its nearest Bi (at first 2.10 Å away) moves about 0.2 Å outwards, and its nearest Ca (at first 2.34 Å away) moves about 0.15 Å outwards. At a charge of +1, with one unpaired electron and 84% of the atoms' spin on four O and one Bi, its nearest Ga (at first 2.00 Å away) moves about 0.2 Å outwards, its nearest Bi (at first 2.10 Å away) moves by under 0.05 Å on average, and its nearest Ca (at first 2.34 Å away) moves about 0.15 Å outwards. At a charge of 0, its nearest Ga (at first 2.00 Å away) moves about 0.2 Å outwards, its nearest Bi (at first 2.10 Å away) moves about 0.2 Å inwards, and its nearest Ca (at first 2.34 Å away) moves about 0.15 Å outwards.", "No run was made at a negative charge, since the search stops where PBEsol shows no level of the defect's own for more electrons, so such a state isn't ruled out.", "The charge +1 is stable by only 0.01 eV, which is within this method's error, so it may not be stable at all. In such a compound of Bi, HSE06's gap may be too wide as well as too narrow, and the levels' depths err with it."]}, "run_times": {"this_property": ["Our DFT code, r²SCAN single point (20 atoms, 36 k-points): 17 s on 4 vCPUs (Intel Xeon).", "Our DFT code, HSE06 single point with band energies (20 atoms, 40 k-points, bands at 3 k-points): 2.1 min on 16 vCPUs (Intel Xeon).", "Our DFT code, r²SCAN single point with band energies (20 atoms, 72 k-points, bands at 4 k-points): 31 s on 4 vCPUs (Intel Xeon).", "Our DFT code, r²SCAN DFPT Γ-point phonons, permittivity and Born charges with their ground state (20 atoms, 75 k-points, further k-points of its own for the field's response): 2.8 min on 16 vCPUs (Intel Xeon).", "pydefect, finite-size charge corrections, 10 runs: 1 to 3 s each on 4 vCPUs (AMD EPYC), summing to 20 s.", "Its runs, timed or not, include those on the perfect crystal, and the semilocal search for the defect's structures."]}}